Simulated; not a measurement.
{"formula": "ScFe6Ga6", "space_group": "Immm", "property": "vacancy", "of": {"defect": "Ga vacancy", "site": ["Ga", "4g", 0, 0.3278, 0], "charge": 0}, "method": {"name": "r²SCAN supercell, relaxed in a fixed cell", "program": "dft", "known_error": "In 25 pure metals the vacancy's energy was 0.3 eV from the measured one on average and up to 1.1 eV off; no alloy or metallic compound was checked, and of magnetic compounds only two oxides, whose O vacancies were 0.3 and 0.9 eV too high."}, "notes": ["It is in a ferromagnetic supercell of 52 atoms that repeats every 9.8 Å.", "In the compound the chemical potential of Ga is at most its element's, and wherever it is lower, the vacancy costs less by as much.", "An element's sites are numbered in the order in which the structure lists them.", "The remaining notes are on the crystal's structure and ground state.", "r²SCAN can give a metal moments that are too large, or that the real one lacks, and can choose the wrong order."], "structure": {"cell": {"a": 4.974, "b": 8.453, "c": 8.561}, "sites": [["Sc", "2a", 0, 0, 0], ["Fe", "4h", 0, 0.2571, 0.5], ["Fe", "8k", 0.25, 0.25, 0.25], ["Ga", "4g", 0, 0.3278, 0], ["Ga", "4i", 0, 0, 0.3416], ["Ga", "4j", 0.5, 0, 0.1791]], "relaxed_in": "r²SCAN", "starting_structure": "a measured one from the Crystallography Open Database"}, "values": {"formation_energy_with_its_atom_put_in_its_element_eV": 2.09, "the_same_with_no_atom_moved_eV": 2.26, "element_as": "α-Ga (space group Cmce)", "change_of_net_moment_muB": 0.2}, "ground_state": {"method": "r²SCAN", "program": "dft", "energy_above_hull_meV_per_atom": 0, "magnetic_order": "ferromagnetic"}, "notes_on_the_results": {"notes": ["Of the sites that DFT relaxed, the cheapest is Ga1.", "Relaxing moves the nearest atoms: 6 Fe by 0.01 Å inwards on average; 1 Sc by 0.41 Å inwards; 1 Ga by 0.03 Å outwards.", "A learned potential (PET-OMat) gave DFT its first guesses, and found no other low minimum by pushing the atoms around this vacancy. From the undistorted crystal, DFT reached the same energy. Also relaxed: Ga2, 0.46 eV higher (its largest move is Ga's 0.07 Å); Ga3, 0.64 eV higher (its largest move is Sc's 0.09 Å). That comparison is only on the relaxation's coarser k-points."]}, "run_times": {"this_property": ["The learned potential PET-OMat, relaxations of a supercell with a vacancy (51 atoms, 3 defect positions): 31 s on 16 vCPUs (AMD EPYC).", "r²SCAN relaxation in a fixed cell, 5 runs (3×3×3 k-mesh, spin-polarised): from 47 s (52 atoms, 5 steps) to 2.1 min (51 atoms, 6 steps) on 16 vCPUs, summing to 6.7 min.", "r²SCAN single point, 5 runs (spin-polarised): from 26 s (13 atoms, 864 k-points) to 5.3 min (51 atoms, 6×6×6 k-mesh) on 16 vCPUs (Intel Xeon), summing to 9.6 min.", "r²SCAN single point (13 atoms, 108 k-points, spin-polarised): 26 s on 4 vCPUs (Intel Xeon).", "Together these used 4.5 vCPU-hours.", "Its runs, timed or not, include those on the perfect crystal, but not any shared ones behind its element's energy."]}}